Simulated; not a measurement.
{"formula": "Rb2Li2PaS4", "space_group": "C2/m", "property": "band gap", "method": {"name": "HSE06, without phonons or spin–orbit coupling", "program": "dft", "known_error": "We have no test on such magnets, and in our tests on four magnetic dioxides of actinides HSE06 missed the measured gap by 0.3 eV on average."}, "notes": ["Whether the gap is direct is judged in the zone of the magnetic cell, which is twice as large as the crystal's primitive cell and folds its bands.", "Spin–orbit coupling, which is left out, splits a partly filled f shell, and may change this gap markedly.", "The remaining notes are on the crystal's structure and ground state.", "Few compounds of Pa have been made, so a missing competing phase is likelier than usual.", "A partly filled 5f shell has several states in r²SCAN, and a calculation can end in one that is up to 0.1 eV per atom above the lowest, with another gap and another ranking of the magnetic orders.", "r²SCAN puts the filled 5f levels of protactinium too high and the empty ones too low, so the real gap may be much wider than r²SCAN's.", "r²SCAN+rVV10 can choose the wrong magnetic order, or give one to a crystal that really has none."], "caution": "The crystal's structure or ground state is in some doubt; see the notes after the results.", "structure": {"cell": {"a": 14.936, "b": 4.134, "c": 7.629, "beta": 109.72}, "sites": [["Rb", "4i", 0.139, 0, 0.5636], ["Li", "4i", 0.3176, 0, 0.0123], ["Pa", "2a", 0, 0, 0], ["S", "4i", 0.1937, 0, 0.1592], ["S", "4i", 0.4819, 0, 0.2278]], "relaxed_in": "r²SCAN+rVV10", "starting_structure": "a calculated one from the Alexandria database"}, "values": {"band_gap_eV": 2.16, "gap_type": "direct", "least_direct_gap_eV": 2.16, "band_gap_with_spin_orbit_eV": null}, "ground_state": {"method": "r²SCAN+rVV10", "program": "dft", "energy_above_hull_meV_per_atom": 0, "band_gap_eV": 0.82, "band_gap_with_spin_orbit_eV": 0.69, "magnetic_order": "antiferromagnetic"}, "notes_on_the_results": {"notes": ["HSE06 with spin–orbit coupling isn't set up here for magnets. The change that the coupling makes in r²SCAN+rVV10 would leave a gap of 2.03 eV, but what it does to this partly filled shell there needn't hold in HSE06.", "The remaining notes are on the crystal's structure and ground state.", "The ground state's moments on protactinium are the spins alone, without the orbital moments that spin–orbit coupling brings. The real moments on protactinium, and their order, may be quite different, or they may vanish."]}, "run_times": {"this_property": ["HSE06 single point with band energies, 2 runs (18 atoms, 3×3×3 k-mesh, bands at 10 k-points, spin-polarised): 4.7 to 7.8 min each on 32 vCPUs (AMD EPYC).", "PBEsol+U single point, 2 runs (18 atoms, 8 k-points, spin-polarised): 17 s to 4.0 min each on 4 vCPUs (Intel Xeon).", "PBEsol+U search for the lowest filling of the orbitals (18 atoms, 8 k-points, spin-polarised, light settings): 2.0 min on 4 vCPUs (Intel Xeon).", "Together these used 7.1 vCPU-hours."]}}